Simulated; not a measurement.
{"film": "amorphous HfO₂", "gas": "Ar", "method": "Plane-wave PAW DFT in VASP 6.6.1, at Γ, in fixed periodic cells with one neutral molecule or atom of the gas. The learned potential PET-MAD-S 1.6, with D3, proposed the sites and paths, and chose the optimiser's steps. Any structure here was then relaxed on r²SCAN+rVV10's own forces, with a cutoff of 400 eV and VASP's standard PAW datasets for most non-metals. Those settings also gave the vibrations, and leave multiple bonds such as N₂'s about 1% too long. Energies are single points at those structures, with more accurate datasets and a cutoff of 600 eV, in r²SCAN+rVV10, rev-vdW-DF2, PBE0-D3(BJ) and r²SCAN. The last lacks long-range dispersion, and any of them may prefer another site or path than the first's. Spin is assumed to be absent. Energies have no zero-point or thermal term, unless they say so.", "cells": "The film is modelled by 6 periodic cells, with no surface, which were chosen from 12 for a low energy and a wide gap. First the learned potential PET-MAD-S 1.6 quenched them from the melt at a median of about 70 K/ps, with springs to keep hot anions from pairing. r²SCAN, in an earlier build of our DFT code, then aged each by keeping whichever of over 100 local disturbances lowered it, and r²SCAN+rVV10 relaxed it to zero stress. This case tried 5 of them, with their atoms relaxed again in VASP.", "check_against_measurements": "This case has no verdict of its own. r²SCAN+rVV10's medians, with zero-point energy, were compared with measurements by marks that were set beforehand. For He, Ne, H₂, O₂, Ar and N₂ in plain, melt-quenched amorphous SiO₂ they're 0.07 eV from silica glass's heats of solution on average, and five bind too strongly. That passes the mark of 0.1 eV, but is 64% of their mean size, so it shows little more than that they're small. SiO₂ of ordinary density that was built by bond switching does the same.", "known_errors": "These are in r²SCAN+rVV10, with percentages of the values' mean size. A case's cells scatter by 0.12 eV (33%) on average, as a standard deviation, so a median of five is itself rough. In cells of 22 films, nearly all of light elements, eight k-points, relaxing at the final settings, or single points in a second code (our DFT code) each moved the value by at most 0.006 eV (under 2%) on average, as did eight copies of the cell with one molecule, in the learned potential. A harder search from another seed found a site more than 0.05 eV lower in 1 of 30 cells, by 0.38 eV (57% of that one).", "film_alone": {"atoms_in_a_cell": {"Hf": 36, "O": 72}, "density_g_per_cm3": 9.67, "median_gap_at_Γ_eV": {"r²SCAN+rVV10": 4.43, "rev-vdW-DF2": 3.94, "PBE0-D3(BJ)": 6.33, "r²SCAN": 4.45}}, "definitions": "A cell's energy of solution is that of moving one molecule or atom from the vacuum to the lowest site found in that cell, and is negative where it binds. The gas has to stay whole, with no new covalent bond, though it may bind to a metal's ion, and H₂O, NH₃, HF and H₂ to any cation. The potential relaxed it from dozens of starts in each cell, and r²SCAN+rVV10 from the lowest few of those. A real film also has rare sites that cells so small lack, which could hold the first of a gas more tightly. The gas's vibrations are harmonic, with the film held. One whose force constant is negative or under 0.05 eV/Å² is listed as soft, and is raised to that wherever it's used. The film's strain energy is that of its atoms as they stand, with the gas taken away, minus the relaxed film's. Two of the film's atoms count as bonded up to 0.33 Å beyond their covalent radii's sum, but not a metal to a metal, Si or Ge, nor two cations that only share an edge. A bond is listed as broken or made only if their distance also changes by more than 0.5 Å.", "cells_with_a_value": 5, "median_energy_of_solution_eV": {"r²SCAN+rVV10": 1.58, "rev-vdW-DF2": 1.72, "PBE0-D3(BJ)": 1.65, "r²SCAN": 1.93}, "methods_with_dispersion_agree": {"on_the_sign": true, "spread_eV": 0.14, "as_a_percent_of_r²SCAN+rVV10's": 9}, "r²SCAN+rVV10's_median_with_the_gas's_zero-point_energy_eV": 1.62, "by_cell": {"cell 1": {"energy_above_the_free_gas_eV": {"r²SCAN+rVV10": 1.58, "rev-vdW-DF2": 1.72, "PBE0-D3(BJ)": 1.68, "r²SCAN": 1.95}, "r²SCAN+rVV10": {"zero-point_energy_above_the_free_gas's_eV": 0.04, "gas's_wavenumbers_per_cm": [170, 180, 230], "nearest_contacts_Å": "Ar···O 2.62, Ar···O 2.74, Ar···O 2.76, Ar···O 2.81, Ar···O 2.84, Ar···Hf 2.85", "gas's_Bader_charge": -0.03, "from_its_centre_to_the_untouched_film's_nearest_atom_Å": 1.68, "film's_largest_move_Å": "O 1.30", "film's_strain_energy_eV": 0.8, "part_of_that_which_stays_once_the_film_is_relaxed_without_the_gas_eV": 0.56, "film's_bonds_changed": {"broken": {"Hf–O": 2}, "made": {"Hf–O": 4}}, "film's_atoms_within_4_Å_of_that_centre": "O -1.20 -2.07 1.07; O 1.38 1.87 1.45; O 1.08 -0.92 -2.36; O 0.50 2.06 -1.85; O -2.71 0.78 -0.31; Hf -1.53 1.97 -1.38; O 2.27 -1.03 1.38; O -0.76 2.83 0.36; Hf 0.62 -1.94 2.15; O 0.95 -2.80 -0.30; O 3.18 0.19 -0.54; O -1.77 1.16 2.45; O -1.83 0.02 -2.69; O -1.34 -2.30 -1.94; Hf 2.62 -1.70 -1.22; Hf 1.23 3.23 -0.28; Hf -3.02 -1.20 -1.29; Hf -0.20 2.42 2.61; O 0.09 -0.32 3.58; Hf -0.92 -3.52 -0.34; Hf 3.24 0.97 1.45; Hf 1.74 0.91 -3.12"}}, "cell 2": {"energy_above_the_free_gas_eV": {"r²SCAN+rVV10": 2.12, "rev-vdW-DF2": 2.35, "PBE0-D3(BJ)": 2.08, "r²SCAN": 2.48}, "r²SCAN+rVV10": {"zero-point_energy_above_the_free_gas's_eV": 0.03, "gas's_wavenumbers_per_cm": [110, 180, 230], "nearest_contacts_Å": "Ar···O 2.66, Ar···O 2.67, Ar···O 2.79, Ar···Hf 2.82, Ar···Hf 2.91, Ar···O 2.97", "gas's_Bader_charge": -0.02, "from_its_centre_to_the_untouched_film's_nearest_atom_Å": 0.94, "film's_largest_move_Å": "O 2.74", "film's_strain_energy_eV": 1.73, "part_of_that_which_stays_once_the_film_is_relaxed_without_the_gas_eV": 0.52, "film's_bonds_changed": {"broken": {"Hf–O": 13}, "made": {"Hf–O": 14}}, "film's_atoms_within_4_Å_of_that_centre": "O 0.81 -0.73 -2.43; O 1.31 0.66 2.24; O -2.25 1.40 0.89; Hf 0.61 -1.30 2.43; Hf -2.73 0.50 -0.85; O 2.34 -1.38 1.20; O -1.94 -0.92 -2.10; O -1.57 1.61 -2.06; O -1.48 -1.02 2.50; O 0.18 3.10 -0.21; Hf -0.52 -2.35 -2.21; O 1.26 2.06 -2.32; O -0.15 -3.02 1.60; O -1.40 -3.14 -0.50; O 3.20 1.02 -0.92; O -3.33 -1.00 0.46; Hf 2.69 -2.33 -0.53; O 1.05 -3.27 -1.16; Hf -2.24 -2.59 1.34; Hf -1.42 3.27 1.10; Hf -0.63 0.63 -3.63; Hf 2.47 0.35 -2.88; Hf 2.31 3.02 -0.72; O -0.69 2.67 2.87"}}, "cell 3": {"energy_above_the_free_gas_eV": {"r²SCAN+rVV10": 0.77, "rev-vdW-DF2": 0.93, "PBE0-D3(BJ)": 0.83, "r²SCAN": 1.12}, "r²SCAN+rVV10": {"zero-point_energy_above_the_free_gas's_eV": 0.03, "gas's_wavenumbers_per_cm": [120, 170, 230], "nearest_contacts_Å": "Ar···O 2.66, Ar···O 2.67, Ar···O 2.73, Ar···O 2.87, Ar···O 2.88, Ar···O 2.94", "gas's_Bader_charge": -0.02, "from_its_centre_to_the_untouched_film's_nearest_atom_Å": 2.48, "film's_largest_move_Å": "O 0.21", "film's_strain_energy_eV": 0.22, "film's_bonds_changed": "none", "film's_atoms_within_4_Å_of_that_centre": "O 0.49 0.68 -2.52; O 0.77 -2.48 0.62; O -1.84 -1.46 1.40; O 0.55 2.78 0.45; O -1.39 1.17 2.23; O -2.14 -0.88 -1.81; O 1.24 0.77 2.57; Hf 0.93 2.31 -1.61; O 2.55 1.48 -0.54; Hf 2.28 1.97 1.41; Hf -2.65 1.14 -1.65; O -1.15 2.53 -1.93; Hf -0.07 -2.33 2.53; Hf -3.07 -1.87 -0.11; Hf -1.09 3.04 1.70; O -3.68 0.15 -0.19; O -2.56 2.69 0.18; O -1.84 -3.25 -1.01; Hf -2.82 -0.22 2.69; Hf -1.22 -2.33 -2.90; O 2.65 -2.58 -1.34; O -1.01 -0.99 3.69; O 2.07 -2.03 2.70"}}, "cell 4": {"energy_above_the_free_gas_eV": {"r²SCAN+rVV10": 1.58, "rev-vdW-DF2": 1.75, "PBE0-D3(BJ)": 1.65, "r²SCAN": 1.93}, "r²SCAN+rVV10": {"zero-point_energy_above_the_free_gas's_eV": 0.04, "gas's_wavenumbers_per_cm": [140, 220, 250], "nearest_contacts_Å": "Ar···O 2.57, Ar···O 2.66, Ar···O 2.71, Ar···O 2.77, Ar···O 2.78, Ar···O 2.81", "gas's_Bader_charge": -0.04, "from_its_centre_to_the_untouched_film's_nearest_atom_Å": 2.34, "film's_largest_move_Å": "O 0.73", "film's_strain_energy_eV": 0.48, "film's_bonds_changed": {"broken": {"Hf–O": 1}, "made": {"Hf–O": 1}}, "film's_atoms_within_4_Å_of_that_centre": "O 0.29 0.03 -2.56; O -0.38 2.60 -0.46; O 0.07 1.14 2.46; O 0.29 -1.54 2.29; O -2.27 -1.31 0.95; O 0.25 -2.78 -0.29; Hf 2.03 -1.93 0.31; O 2.70 -0.43 -0.87; Hf 0.59 2.64 1.32; Hf -1.53 -0.26 2.63; O -2.70 0.44 -1.53; O 2.65 -0.51 1.73; Hf -1.58 -0.62 -2.84; Hf 0.04 2.34 -2.58; Hf -1.69 -3.05 0.12; O 2.51 2.35 0.76; O 2.02 2.04 -2.04; O -2.01 -2.28 -1.82; O -2.95 0.97 1.75; Hf -3.72 -0.08 0.15; Hf 2.32 0.12 -2.91; Hf 1.54 -0.26 3.40"}}, "cell 5": {"energy_above_the_free_gas_eV": {"r²SCAN+rVV10": 1.42, "rev-vdW-DF2": 1.59, "PBE0-D3(BJ)": 1.49, "r²SCAN": 1.77}, "r²SCAN+rVV10": {"zero-point_energy_above_the_free_gas's_eV": 0.03, "gas's_wavenumbers_per_cm": [120, 180, 260], "nearest_contacts_Å": "Ar···O 2.58, Ar···O 2.61, Ar···O 2.73, Ar···O 2.90, Ar···O 2.92, Ar···O 2.94", "gas's_Bader_charge": -0.04, "from_its_centre_to_the_untouched_film's_nearest_atom_Å": 2.24, "film's_largest_move_Å": "O 0.37", "film's_strain_energy_eV": 0.44, "film's_bonds_changed": "none", "film's_atoms_within_4_Å_of_that_centre": "O -1.60 1.34 -1.51; O 2.22 -1.01 0.92; O -0.55 -2.41 1.15; O 1.45 2.26 -1.11; O -1.41 1.28 2.21; O -2.81 -0.13 0.87; O 1.99 1.60 1.59; Hf -2.24 2.00 0.36; Hf 0.23 1.50 -2.62; O -2.11 -1.58 -1.55; O 1.00 -2.54 -1.40; O 0.01 -0.52 -3.03; Hf 2.92 0.94 -0.26; Hf 1.44 -2.80 0.44; O 2.46 0.10 -2.09; O -0.56 3.12 0.71; Hf -2.51 -2.16 0.33; Hf 0.21 2.35 2.62; Hf 2.12 -0.42 2.83; Hf 1.90 -1.66 -2.96; O 0.70 0.75 3.81"}}}, "run_times": ["r²SCAN+rVV10 relaxation and vibrations of the free gas, in VASP (1 atoms): 98 s on 16 vCPUs (Intel Xeon).", "single points in r²SCAN+rVV10, then rev-vdW-DF2, then r²SCAN, then PBE0-D3(BJ), in VASP, 16 runs (1 to 109 atoms): 177 to 4,732 s each on 16 vCPUs (AMD EPYC, Intel Xeon).", "r²SCAN+rVV10 relaxation of the film alone, in VASP, 14 runs (108 atoms): 237 to 3,665 s each on 16 vCPUs (AMD EPYC, Intel Xeon).", "the search for sites and paths with the learned potential PET-MAD-S 1.6, 5 runs (109 atoms): 7,757 to 11,732 s each on 16 vCPUs (AMD EPYC, Intel Xeon).", "r²SCAN+rVV10 relaxation of the gas at a site, in VASP, 13 runs (109 atoms): 283 to 985 s each on 16 vCPUs (AMD EPYC, Intel Xeon).", "r²SCAN+rVV10 search for the saddle at a top, in VASP, 32 runs (109 atoms): 506 to 3,895 s each on 16 vCPUs (AMD EPYC, Intel Xeon).", "r²SCAN+rVV10 relaxations from both sides of the highest top, in VASP, 5 runs (109 atoms): 1,176 to 3,373 s each on 16 vCPUs (AMD EPYC, Intel Xeon).", "single points in r²SCAN+rVV10, in VASP, 10 runs (108 atoms): 338 to 731 s each on 16 vCPUs (AMD EPYC, Intel Xeon).", "r²SCAN+rVV10 vibrations of the gas in the held film, in VASP, 10 runs (109 atoms): 493 to 1,023 s each on 16 vCPUs (AMD EPYC, Intel Xeon)."]}